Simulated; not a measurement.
{"property": "segregation of a dopant, solute or vacancy to a planar fault", "host": "Cu", "host_structure": "fcc", "fault": "extrinsic stacking fault on (1 1 1)", "guest": "Os on a site of Cu", "series": ["Guests on sites of Cu at the extrinsic stacking fault on (1 1 1) in fcc Cu"], "definition": "A segregation energy is that of the cell with the guest at a site, less that with it at the reference, 12.4 Å from the fault's middle. A negative one means that the fault binds the guest.", "method": "r²SCAN, with plane waves and PAW, in a fixed periodic cell of 156 sites, in which the faults lie 27 Å apart and the guest 8.8 Å from its images. The learned potential PET-MAD, which knows no charge, relaxed 15 starts, with the guest or its neighbours pushed off each site. r²SCAN relaxed every atom, from each ideal site, keeping each start's symmetry. The plane waves faded out smoothly about a cutoff of 540 eV, with Gaussian smearing of 0.2 eV, and energies are taken to zero width. It was relaxed on 4×4×1 k-points, and its energy is on 7×7×2. The DFT code's search for lower electronic states ran on each final structure, on the coarser mesh, and included magnetic ones. PBEsol and RPBE repeated the main sites as single points on r²SCAN's structures, at 360 and 360 eV. The structures were scaled by 0.997 for PBEsol and 1.027 for RPBE, which brings the pure host to that functional's own volume. There is no spin–orbit coupling, and no vibration or temperature. Neighbours are listed out to 3.08 Å, or to 1.22 times the nearest one's distance if that is more.", "known_errors": "No segregation energy has been checked directly. The changes that they imply in an intrinsic fault's energy missed their check against four measured alloys of Cu and Ag, with 5 to 10% of solute: all fell, as measured, but the median error was 75% (8 mJ/m²), and the three of Cu fell too far. Wider or longer cells, or denser k-meshes, moved the energies of ten substitutional solutes in nonmagnetic elemental metals by 0.005 eV (5%) on average, and at most by 0.02. Larger cells weren't tried in compounds. A search with three times the starts and no symmetry changed one of 13 cases drawn at random, none of them an interstitial, by over 0.01 eV. That was Ni in TiN, by 0.06, which can leave its site in several directions. A metal's expansion is an estimate, corrected by the finer mesh's stress and a guessed stiffness, and can differ by 0.05 Å from its relaxed structure's.", "segregation_energy_on_the_site_nearest_the_fault's_middle_eV": {"r2SCAN": 0.036, "PBEsol": 0.036, "RPBE": 0.035}, "agreement": "The methods agree on the sign. They span 0.001, or 3% of their mean size.", "lowest_site_near_the_fault": {"height_ang": -4.14, "segregation_energy_eV": {"r2SCAN": 0.014, "PBEsol": 0.015, "RPBE": 0.013}}, "sites": [{"height_ang": 0.0, "segregation_energy_eV": {"r2SCAN": 0.036, "PBEsol": 0.036, "RPBE": 0.035}, "r2SCAN": {"without_the_guest": {"stacking": "cubic", "neighbours_ang": "12 Cu at 2.529", "bader_charge_e": 0.0}, "neighbours_ang": "6 Cu at 2.552, 6 Cu at 2.559", "move_off_the_site_ang": 0.0, "bader_charge_e": -0.41, "segregation_on_the_coarser_mesh_eV": 0.002}}, {"height_ang": -2.07, "segregation_energy_eV": {"r2SCAN": 0.027, "PBEsol": 0.025, "RPBE": 0.029}, "r2SCAN": {"without_the_guest": {"stacking": "hexagonal", "neighbours_ang": "12 Cu at 2.530", "bader_charge_e": 0.0}, "neighbours_ang": "6 Cu at 2.554, 6 Cu at 2.563", "move_off_the_site_ang": 0.0, "bader_charge_e": -0.41, "segregation_on_the_coarser_mesh_eV": 0.001}}, {"height_ang": -4.14, "segregation_energy_eV": {"r2SCAN": 0.014, "PBEsol": 0.015, "RPBE": 0.013}, "r2SCAN": {"without_the_guest": {"stacking": "cubic", "neighbours_ang": "9 Cu at 2.528, 3 Cu at 2.532", "bader_charge_e": 0.0}, "neighbours_ang": "9 Cu at 2.553, 3 Cu at 2.561", "move_off_the_site_ang": 0.01, "bader_charge_e": -0.42, "segregation_on_the_coarser_mesh_eV": 0.006}}, {"height_ang": -10.33, "segregation_energy_eV": {"r2SCAN": 0.0}, "r2SCAN": {"without_the_guest": {"stacking": "cubic", "neighbours_ang": "12 Cu at 2.528", "bader_charge_e": 0.0}, "neighbours_ang": "12 Cu at 2.555", "move_off_the_site_ang": 0.0, "bader_charge_e": -0.42, "segregation_on_the_coarser_mesh_eV": -0.006}}, {"height_ang": -12.39, "role": "the reference", "stands_at_eV": 0.0, "r2SCAN": {"without_the_guest": {"stacking": "cubic", "neighbours_ang": "12 Cu at 2.528", "bader_charge_e": 0.0}, "neighbours_ang": "12 Cu at 2.555", "move_off_the_site_ang": 0.0, "bader_charge_e": -0.42}}], "change_in_the_fault's_energy_for_each_percent_of_those_sites_mJ_per_m2": {"about": "It's an estimate for dilute guests spread at random, with no segregation. One part sums the energies on the 5 atomic planes of Cu nearest the fault, and is uncertain by about 0.7, from the reference alone. The other is from the fault's own stress, as each per cent changes the lattice by +0.106%, taken as alike along all axes.", "r2SCAN": 3.8, "its_parts": {"from_the_sites": 3.4, "from_the_lattice": 0.3}}, "relaxation_volume_at_the_reference_from_the_cell's_pressure_r2SCAN_ang3": 3.6, "clean_fault_r2SCAN": {"energy_mJ_per_m2": 52.7, "expansion_along_the_normal_ang": 0.01, "volume_for_each_site_ang3": 11.43}, "perfect_crystal_r2SCAN": {"space_group": "Fm-3m (225)", "unstrained_cell_to_which_the_indices_refer": {"a_ang": 3.576, "b_ang": 3.576, "c_ang": 3.576, "alpha": 90.0, "beta": 90.0, "gamma": 90.0}, "bulk_modulus_at_fixed_shape_and_sites_GPa": 162}, "structures_r2SCAN": {"about": "The atoms are those nearest the guest, in Å from it, with z along the fault's normal.", "cell_ang": [[7.585, -4.379, 0.0], [0.0, 8.759, 0.0], [0.0, 0.0, 26.848]], "at_a_height_of_0.0_ang": ["Os 0.000 0.000 0.000", "Cu 1.276 2.210 0.000", "Cu 2.552 0.000 0.000", "Cu -1.276 -2.210 0.000", "Cu 1.276 -2.210 0.000", "Cu -2.552 0.000 0.000", "Cu -1.276 2.210 0.000", "Cu -1.274 -0.736 -2.094", "Cu 0.000 1.471 -2.094", "Cu -1.274 0.736 2.094", "Cu 1.274 -0.736 -2.094", "Cu 0.000 -1.471 2.094", "Cu 1.274 0.736 2.094", "Cu -2.533 -1.462 2.076", "Cu 2.533 1.462 -2.076", "Cu 2.533 -1.462 2.076", "Cu 0.000 -2.924 -2.076", "Cu 0.000 2.924 2.076", "Cu -2.533 1.462 -2.076", "Cu 0.000 0.000 -4.151", "Cu 0.000 0.000 4.151", "Cu 3.793 2.190 0.000", "Cu 0.000 4.379 0.000", "Cu 3.793 -2.190 0.000", "Cu -1.265 3.654 -2.072", "Cu -2.532 2.922 2.072", "Cu 2.532 -2.922 -2.072", "Cu 1.265 -3.654 2.072"], "at_the_reference": ["Os 0.000 0.000 0.000", "Cu 1.277 2.211 0.000", "Cu 2.553 0.000 0.000", "Cu -1.277 -2.211 0.000", "Cu 1.277 -2.211 0.000", "Cu -2.553 0.000 0.000", "Cu -1.277 2.211 0.000", "Cu 1.276 0.737 -2.089", "Cu -1.276 -0.737 2.089", "Cu 1.276 -0.737 2.089", "Cu 0.000 -1.474 -2.089", "Cu 0.000 1.474 2.089", "Cu -1.276 0.737 -2.089", "Cu 2.530 1.461 2.070", "Cu -2.530 -1.461 -2.070", "Cu 0.000 -2.922 2.070", "Cu 2.530 -1.461 -2.070", "Cu -2.530 1.461 2.070", "Cu 0.000 2.922 -2.070", "Cu 3.793 2.190 0.000", "Cu 0.000 -4.379 0.000", "Cu -3.793 2.190 0.000", "Cu 2.534 -2.924 2.070", "Cu 1.265 -3.656 -2.070", "Cu -1.265 3.656 2.070", "Cu -2.534 2.924 -2.070", "Cu 1.264 0.730 4.142", "Cu -1.264 -0.730 -4.142", "Cu 0.000 -1.460 4.142", "Cu 1.264 -0.730 -4.142"]}, "run_times": ["r²SCAN relaxation of the perfect crystal, in the DFT code (1 atoms): 12 s on 8 vCPUs (AMD EPYC).", "r²SCAN relaxation of a fault, with single points of it and of the perfect crystal, in the DFT code (13 atoms): 270 s on 16 vCPUs (AMD EPYC).", "a search of a guest's sites and forms on the learned potential PET-MAD (156 atoms): 53 s on 16 vCPUs (Intel Xeon).", "r²SCAN runs of the wide cell without a guest, in the DFT code, 2 runs (156 atoms): 56 to 492 s each on 16 vCPUs (AMD EPYC, Intel Xeon).", "r²SCAN relaxation and single point of a guest at one site, in the DFT code, 5 runs (156 atoms): 1,354 to 2,679 s each on 16 vCPUs (AMD EPYC, Intel Xeon).", "PBEsol search for the perfect crystal's volume, in the DFT code (1 atoms): 4 s on 8 vCPUs (AMD EPYC).", "PBEsol single points on r²SCAN's structures, in the DFT code, 4 runs (156 atoms): 624 to 1,635 s each on 16 vCPUs (AMD EPYC 9755, Intel Xeon, Intel Xeon 6975P-C).", "RPBE search for the perfect crystal's volume, in the DFT code (1 atoms): 6 s on 8 vCPUs (AMD EPYC).", "RPBE single points on r²SCAN's structures, in the DFT code, 4 runs (156 atoms): 343 to 1,174 s each on 16 vCPUs (AMD EPYC, AMD EPYC 9R45, Intel Xeon)."]}